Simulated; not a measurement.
{"material": "amorphous Zr₀.₉Be₀.₁O₁.₉ on GaN", "family": "amorphous insulators on GaN and silicon carbide", "design": {"channel": "GaN", "host": "Zr", "guest": "Be", "share": 0.1, "nitrogen": 0}, "what": "one periodic stack of amorphous Zr₀.₉Be₀.₁O₁.₉ and GaN(0001), with two interfaces", "formula": "Be4Ga120Zr33H18N120O79", "method": "Quenched from the melt with the learned potential PET-MAD, and partly relaxed in r²SCAN with the channel's inner planes held. The barriers use this stack's line-up, HSE06 edges for the channel, and dielectric-dependent PBE0 edges for the vibrating glass. The channel is two mirrored halves, whose backs are capped with hydrogen and face each other across a gap.", "check_against_measurements": {"summary": "Barriers for holes were compared with 18 photoemission values from three groups, mostly of simple oxides on GaN. A change of insulator within one group's values was 0.63 eV off, against 1.03 eV for predicting no change, but among the metal oxides alone it was hardly better than predicting no change. Barriers for electrons failed the same check (1.6 eV off, no better than no change), and oxynitrides, the interface's own dipole and the other properties are unchecked.", "properties": {"barrier for holes": {"bar": "missed, with an error in a change of 0.63 eV, where 0.5 was allowed and predicting no change gives 1.03", "least_change_taken_as_resolved": "0.65 eV"}}, "failed": {"barrier for electrons": "an error in a change of 1.63 eV, against a bar of 0.50 and 1.60 for predicting no change"}}, "known_limit": "Against 12 measured cases on GaN and SiC, ten of this method's conduction edges were within about 0.8 eV, as often high as low. MgO's was about 3 eV too low, and that of an oxide of Al and Ti 1.5 eV too high. So a change in the barrier for electrons between insulators was no better than predicting none.", "caveats": ["By our own rule, a cell is partly crystallised if its cations' strongest Bragg peak is over half a perfect crystal's. Glassy ones have 0.15 to 0.4 of it, and some lie between.", "The hybrid's gaps of these glasses can miss those of real films by about 2 eV either way. Silica's is 9.9 eV against a measured 8.9 (Afanas'ev and Stesmans, 2000), and MgO's barriers on GaN are 2.3 eV for holes and 0.1 for electrons, against a measured 1.2 and 2.8 (Supardan and colleagues, 2019)."], "against_photoemission": "This very pair wasn't compared. In the check's ZrO₂ on GaN, the insulator's conduction edge over the channel's valence edge is 0.32 eV below one group's measured value, and the barrier for holes is 0.75 eV above one group's measured value. This design may miss by another amount.", "quench_ps": 13.8, "partly_crystallised": false, "strongest_bragg_peak_of_the_cations": 0.277, "barriers_ev": {"electrons": 1.522, "holes": 0.929}, "r2scan_gap_at_one_k_point_ev": 2.214, "largest_force_left_ev_angstrom": 0.095, "structure_from_learned_potential": {"lattice_angstrom": [[9.567, 5.524, 0.0], [-9.567, 5.524, 0.0], [0.0, 0.0, 44.695]], "sites_fractional": [["Ga", 0.002, 0.5025, 0.6266], ["Ga", 0.1681, 0.8351, 0.6286], ["Ga", 0.997, 0.9961, 0.6284], ["Ga", 0.1679, 0.3315, 0.6314], ["Ga", 0.3282, 0.663, 0.6278], ["Ga", 0.3332, 0.1692, 0.6278], ["Ga", 0.499, 0.5018, 0.6308], ["Ga", 0.6617, 0.8334, 0.6284], ["Ga", 0.5056, 0.0045, 0.6277], ["Ga", 0.6688, 0.3316, 0.6277], ["Ga", 0.83, 0.6633, 0.6258], ["Ga", 0.8391, 0.1698, 0.6276], ["N", 0.1666, 0.6697, 0.6131], ["N", 0.3356, 0.0023, 0.6142], ["N", 0.1634, 0.1642, 0.6144], ["N", 0.3313, 0.4966, 0.6144], ["N", 0.4947, 0.8331, 0.6136], ["N", 0.5027, 0.3365, 0.6149], ["N", 0.6637, 0.6667, 0.6141], ["N", 0.8319, 0.9986, 0.6141], ["N", 0.6718, 0.1678, 0.613], ["N", 0.8329, 0.4983, 0.6122], ["N", 0.9998, 0.8322, 0.6141], ["N", 0.0059, 0.3365, 0.6143], ["Ga", 0.167, 0.6674, 0.5696], ["Ga", 0.3337, 0.0002, 0.5701], ["Ga", 0.1661, 0.1667, 0.5703], ["Ga", 0.3329, 0.4989, 0.5705], ["Ga", 0.499, 0.8332, 0.5699], ["Ga", 0.5007, 0.3345, 0.5704], ["Ga", 0.6653, 0.6662, 0.5701], ["Ga", 0.833, 0.9995, 0.57], ["Ga", 0.6674, 0.1669, 0.5695], ["Ga", 0.8332, 0.4994, 0.5691], ["Ga", 0.0005, 0.8336, 0.5699], ["Ga", 0.0017, 0.3339, 0.5702], ["N", 0.0, 0.5, 0.5553], ["N", 0.1667, 0.8333, 0.5553], ["N", 0.0, 0.0, 0.5553], ["N", 0.1667, 0.3333, 0.5553], ["N", 0.3333, 0.6667, 0.5553], ["N", 0.3333, 0.1667, 0.5553], ["N", 0.5, 0.5, 0.5553], ["N", 0.6667, 0.8333, 0.5553], ["N", 0.5, 0.0, 0.5553], ["N", 0.6667, 0.3333, 0.5553], ["N", 0.8333, 0.6667, 0.5553], ["N", 0.8333, 0.1667, 0.5553], ["Ga", 0.0, 0.5, 0.5115], ["Ga", 0.1667, 0.8333, 0.5115], ["Ga", 0.0, 0.0, 0.5115], ["Ga", 0.1667, 0.3333, 0.5115], ["Ga", 0.3333, 0.6667, 0.5115], ["Ga", 0.3333, 0.1667, 0.5115], ["Ga", 0.5, 0.5, 0.5115], ["Ga", 0.6667, 0.8333, 0.5115], ["Ga", 0.5, 0.0, 0.5115], ["Ga", 0.6667, 0.3333, 0.5115], ["Ga", 0.8333, 0.6667, 0.5115], ["Ga", 0.8333, 0.1667, 0.5115], ["N", 0.1667, 0.6667, 0.4972], ["N", 0.3333, 1.0, 0.4972], ["N", 0.1667, 0.1667, 0.4972], ["N", 0.3333, 0.5, 0.4972], ["N", 0.5, 0.8333, 0.4972], ["N", 0.5, 0.3333, 0.4972], ["N", 0.6667, 0.6667, 0.4972], ["N", 0.8333, 1.0, 0.4972], ["N", 0.6667, 0.1667, 0.4972], ["N", 0.8333, 0.5, 0.4972], ["N", 0.0, 0.8333, 0.4972], ["N", 1.0, 0.3333, 0.4972], ["Ga", 0.1667, 0.6667, 0.4534], ["Ga", 0.3333, 1.0, 0.4534], ["Ga", 0.1667, 0.1667, 0.4534], ["Ga", 0.3333, 0.5, 0.4534], ["Ga", 0.5, 0.8333, 0.4534], ["Ga", 0.5, 0.3333, 0.4534], ["Ga", 0.6667, 0.6667, 0.4534], ["Ga", 0.8333, 1.0, 0.4534], ["Ga", 0.6667, 0.1667, 0.4534], ["Ga", 0.8333, 0.5, 0.4534], ["Ga", 0.0, 0.8333, 0.4534], ["Ga", 1.0, 0.3333, 0.4534], ["N", 0.0, 0.5, 0.4391], ["N", 0.1667, 0.8333, 0.4391], ["N", 0.0, 0.0, 0.4391], ["N", 0.1667, 0.3333, 0.4391], ["N", 0.3333, 0.6667, 0.4391], ["N", 0.3333, 0.1667, 0.4391], ["N", 0.5, 0.5, 0.4391], ["N", 0.6667, 0.8333, 0.4391], ["N", 0.5, 0.0, 0.4391], ["N", 0.6667, 0.3333, 0.4391], ["N", 0.8333, 0.6667, 0.4391], ["N", 0.8333, 0.1667, 0.4391], ["Ga", 0.0, 0.5, 0.3953], ["Ga", 0.1667, 0.8333, 0.3953], ["Ga", 0.0, 0.0, 0.3953], ["Ga", 0.1667, 0.3333, 0.3953], ["Ga", 0.3333, 0.6667, 0.3953], ["Ga", 0.3333, 0.1667, 0.3953], ["Ga", 0.5, 0.5, 0.3953], ["Ga", 0.6667, 0.8333, 0.3953], ["Ga", 0.5, 0.0, 0.3953], ["Ga", 0.6667, 0.3333, 0.3953], ["Ga", 0.8333, 0.6667, 0.3953], ["Ga", 0.8333, 0.1667, 0.3953], ["N", 0.1667, 0.6667, 0.381], ["N", 0.3333, 1.0, 0.381], ["N", 0.1667, 0.1667, 0.381], ["N", 0.3333, 0.5, 0.381], ["N", 0.5, 0.8333, 0.381], ["N", 0.5, 0.3333, 0.381], ["N", 0.6667, 0.6667, 0.381], ["N", 0.8333, 1.0, 0.381], ["N", 0.6667, 0.1667, 0.381], ["N", 0.8333, 0.5, 0.381], ["N", 0.0, 0.8333, 0.381], ["N", 1.0, 0.3333, 0.381], ["H", 0.3333, 1.0, 0.3582], ["H", 0.1667, 0.1667, 0.3582], ["H", 0.3333, 0.5, 0.3582], ["H", 0.5, 0.8333, 0.3582], ["H", 0.6667, 0.6667, 0.3582], ["H", 0.6667, 0.1667, 0.3582], ["H", 0.8333, 0.5, 0.3582], ["H", 0.0, 0.8333, 0.3582], ["H", 1.0, 0.3333, 0.3582], ["Ga", 0.0026, 0.5004, 0.0018], ["Ga", 0.1674, 0.8286, 0.9995], ["Ga", 0.0066, 0.0042, 0.0017], ["Ga", 0.1707, 0.3416, 0.9987], ["Ga", 0.3448, 0.6717, 0.0038], ["Ga", 0.3369, 0.1671, 0.0006], ["Ga", 0.5066, 0.5014, 0.9993], ["Ga", 0.6783, 0.8377, 0.0005], ["Ga", 0.508, 0.9952, 0.9991], ["Ga", 0.6658, 0.3321, 0.9994], ["Ga", 0.8375, 0.6673, 0.9978], ["Ga", 0.8405, 0.1687, 0.9999], ["N", 0.1726, 0.6674, 0.0148], ["N", 0.3379, 0.997, 0.0127], ["N", 0.1726, 0.1743, 0.0141], ["N", 0.3397, 0.4995, 0.0149], ["N", 0.5128, 0.8385, 0.0167], ["N", 0.502, 0.3338, 0.0144], ["N", 0.6726, 0.6673, 0.0135], ["N", 0.8408, 0.0046, 0.0151], ["N", 0.6712, 0.1675, 0.0134], ["N", 0.8323, 0.4996, 0.0138], ["N", 0.0026, 0.8331, 0.0141], ["N", 0.0033, 0.3345, 0.0147], ["Ga", 0.1674, 0.6671, 0.0584], ["Ga", 0.3342, 0.9992, 0.0573], ["Ga", 0.1677, 0.1685, 0.0579], ["Ga", 0.3341, 0.4989, 0.0582], ["Ga", 0.5023, 0.835, 0.0591], ["Ga", 0.5005, 0.3337, 0.058], ["Ga", 0.6675, 0.6666, 0.0576], ["Ga", 0.8339, 0.0006, 0.0584], ["Ga", 0.6673, 0.1667, 0.0575], ["Ga", 0.8324, 0.5, 0.0577], ["Ga", 0.9998, 0.8326, 0.0578], ["Ga", 0.0006, 0.3331, 0.0582], ["N", 0.0, 0.5, 0.0724], ["N", 0.1667, 0.8333, 0.0724], ["N", 0.0, 0.0, 0.0724], ["N", 0.1667, 0.3333, 0.0724], ["N", 0.3333, 0.6667, 0.0724], ["N", 0.3333, 0.1667, 0.0724], ["N", 0.5, 0.5, 0.0724], ["N", 0.6667, 0.8333, 0.0724], ["N", 0.5, 0.0, 0.0724], ["N", 0.6667, 0.3333, 0.0724], ["N", 0.8333, 0.6667, 0.0724], ["N", 0.8333, 0.1667, 0.0724], ["Ga", 0.0, 0.5, 0.1162], ["Ga", 0.1667, 0.8333, 0.1162], ["Ga", 0.0, 0.0, 0.1162], ["Ga", 0.1667, 0.3333, 0.1162], ["Ga", 0.3333, 0.6667, 0.1162], ["Ga", 0.3333, 0.1667, 0.1162], ["Ga", 0.5, 0.5, 0.1162], ["Ga", 0.6667, 0.8333, 0.1162], ["Ga", 0.5, 0.0, 0.1162], ["Ga", 0.6667, 0.3333, 0.1162], ["Ga", 0.8333, 0.6667, 0.1162], ["Ga", 0.8333, 0.1667, 0.1162], ["N", 0.1667, 0.6667, 0.1305], ["N", 0.3333, 1.0, 0.1305], ["N", 0.1667, 0.1667, 0.1305], ["N", 0.3333, 0.5, 0.1305], ["N", 0.5, 0.8333, 0.1305], ["N", 0.5, 0.3333, 0.1305], ["N", 0.6667, 0.6667, 0.1305], ["N", 0.8333, 1.0, 0.1305], ["N", 0.6667, 0.1667, 0.1305], ["N", 0.8333, 0.5, 0.1305], ["N", 0.0, 0.8333, 0.1305], ["N", 1.0, 0.3333, 0.1305], ["Ga", 0.1667, 0.6667, 0.1743], ["Ga", 0.3333, 1.0, 0.1743], ["Ga", 0.1667, 0.1667, 0.1743], ["Ga", 0.3333, 0.5, 0.1743], ["Ga", 0.5, 0.8333, 0.1743], ["Ga", 0.5, 0.3333, 0.1743], ["Ga", 0.6667, 0.6667, 0.1743], ["Ga", 0.8333, 1.0, 0.1743], ["Ga", 0.6667, 0.1667, 0.1743], ["Ga", 0.8333, 0.5, 0.1743], ["Ga", 0.0, 0.8333, 0.1743], ["Ga", 1.0, 0.3333, 0.1743], ["N", 0.0, 0.5, 0.1886], ["N", 0.1667, 0.8333, 0.1886], ["N", 0.0, 0.0, 0.1886], ["N", 0.1667, 0.3333, 0.1886], ["N", 0.3333, 0.6667, 0.1886], ["N", 0.3333, 0.1667, 0.1886], ["N", 0.5, 0.5, 0.1886], ["N", 0.6667, 0.8333, 0.1886], ["N", 0.5, 0.0, 0.1886], ["N", 0.6667, 0.3333, 0.1886], ["N", 0.8333, 0.6667, 0.1886], ["N", 0.8333, 0.1667, 0.1886], ["Ga", 0.0, 0.5, 0.2324], ["Ga", 0.1667, 0.8333, 0.2324], ["Ga", 0.0, 0.0, 0.2324], ["Ga", 0.1667, 0.3333, 0.2324], ["Ga", 0.3333, 0.6667, 0.2324], ["Ga", 0.3333, 0.1667, 0.2324], ["Ga", 0.5, 0.5, 0.2324], ["Ga", 0.6667, 0.8333, 0.2324], ["Ga", 0.5, 0.0, 0.2324], ["Ga", 0.6667, 0.3333, 0.2324], ["Ga", 0.8333, 0.6667, 0.2324], ["Ga", 0.8333, 0.1667, 0.2324], ["N", 0.1667, 0.6667, 0.2468], ["N", 0.3333, 1.0, 0.2468], ["N", 0.1667, 0.1667, 0.2468], ["N", 0.3333, 0.5, 0.2468], ["N", 0.5, 0.8333, 0.2468], ["N", 0.5, 0.3333, 0.2468], ["N", 0.6667, 0.6667, 0.2468], ["N", 0.8333, 1.0, 0.2468], ["N", 0.6667, 0.1667, 0.2468], ["N", 0.8333, 0.5, 0.2468], ["N", 0.0, 0.8333, 0.2468], ["N", 1.0, 0.3333, 0.2468], ["H", 0.3333, 1.0, 0.2696], ["H", 0.1667, 0.1667, 0.2696], ["H", 0.3333, 0.5, 0.2696], ["H", 0.5, 0.8333, 0.2696], ["H", 0.6667, 0.6667, 0.2696], ["H", 0.6667, 0.1667, 0.2696], ["H", 0.8333, 0.5, 0.2696], ["H", 0.0, 0.8333, 0.2696], ["H", 1.0, 0.3333, 0.2696], ["O", 0.0198, 0.9698, 0.9074], ["Zr", 0.9919, 0.1327, 0.6975], ["Zr", 0.3834, 0.0436, 0.8718], ["Zr", 0.2142, 0.2416, 0.8757], ["Zr", 0.6536, 0.0755, 0.8096], ["O", 0.8234, 0.634, 0.6672], ["O", 0.2967, 0.4975, 0.7882], ["O", 0.0015, 0.2405, 0.8328], ["O", 0.1014, 0.0744, 0.7884], ["O", 0.6871, 0.7294, 0.7771], ["O", 0.2231, 0.9287, 0.7289], ["Zr", 0.1911, 0.6876, 0.8799], ["O", 0.2309, 0.9231, 0.8303], ["O", 0.8487, 0.6643, 0.9554], ["Zr", 0.7516, 0.9018, 0.7477], ["Be", 0.9959, 0.6514, 0.9455], ["Zr", 0.7122, 0.6681, 0.9234], ["O", 0.4895, 0.0826, 0.833], ["O", 0.7349, 0.4753, 0.7729], ["Zr", 0.763, 0.629, 0.8023], ["O", 0.2856, 0.4114, 0.8501], ["O", 0.5273, 0.724, 0.9187], ["O", 0.8833, 0.8325, 0.8297], ["O", 0.291, 0.1309, 0.9038], ["O", 0.6351, 0.4684, 0.9038], ["Zr", 0.3488, 0.3496, 0.7022], ["O", 0.9675, 0.6713, 0.7204], ["O", 0.557, 0.6668, 0.8616], ["O", 0.351, 0.381, 0.9095], ["O", 0.1616, 0.2963, 0.6731], ["O", 0.2313, 0.5726, 0.9104], ["Zr", 0.9544, 0.039, 0.8162], ["O", 0.6214, 0.8232, 0.6681], ["Zr", 0.4737, 0.5692, 0.7651], ["O", 0.706, 0.8506, 0.959], ["O", 0.1623, 0.2171, 0.7266], ["O", 0.763, 0.3456, 0.7275], ["O", 0.132, 0.8082, 0.9579], ["O", 0.4018, 0.257, 0.8587], ["O", 0.7618, 0.3036, 0.8535], ["Zr", 0.0313, 0.4228, 0.9253], ["O", 0.5167, 0.4967, 0.9567], ["Zr", 0.711, 0.1853, 0.6969], ["Zr", 0.3615, 0.5374, 0.9358], ["Zr", 0.1962, 0.0734, 0.75], ["O", 0.3708, 0.5293, 0.7231], ["O", 0.2321, 0.6473, 0.8374], ["O", 0.0194, 0.2244, 0.9038], ["Zr", 0.9312, 0.5244, 0.755], ["O", 0.0145, 0.6057, 0.912], ["O", 0.5262, 0.1557, 0.9059], ["O", 0.5342, 0.5041, 0.8061], ["Zr", 0.8441, 0.4962, 0.8766], ["O", 0.2357, 0.7585, 0.7721], ["O", 0.806, 0.0833, 0.7215], ["Zr", 0.4728, 0.2988, 0.926], ["O", 0.4733, 0.5035, 0.672], ["O", 0.1811, 0.8489, 0.6707], ["O", 0.1898, 0.8762, 0.8916], ["O", 0.961, 0.6975, 0.7851], ["Zr", 0.6, 0.8477, 0.8778], ["O", 0.3833, 0.1938, 0.7228], ["Be", 0.5463, 0.8212, 0.9494], ["Zr", 0.8666, 0.2225, 0.8695], ["O", 0.409, 0.6966, 0.9657], ["O", 0.8028, 0.0215, 0.7871], ["O", 0.6686, 0.2177, 0.783], ["O", 0.9913, 0.5281, 0.6678], ["O", 0.4173, 0.8653, 0.8794], ["O", 0.2945, 0.6355, 0.669], ["O", 0.0222, 0.0207, 0.9606], ["Zr", 0.1466, 0.6588, 0.6977], ["O", 0.9722, 0.9723, 0.6711], ["O", 0.9644, 0.9592, 0.731], ["O", 0.716, 0.3466, 0.6687], ["O", 0.7391, 0.0194, 0.8477], ["O", 0.0226, 0.4476, 0.8735], ["O", 0.853, 0.1752, 0.9577], ["Zr", 0.1303, 0.7251, 0.8087], ["O", 0.5363, 0.7984, 0.7411], ["O", 0.8563, 0.6916, 0.8928], ["O", 0.1768, 0.4012, 0.9587], ["O", 0.336, 0.1744, 0.6692], ["Zr", 0.165, 0.9855, 0.9352], ["O", 0.77, 0.8577, 0.9012], ["Zr", 0.578, 0.2806, 0.753], ["O", 0.3253, 0.1555, 0.9593], ["Zr", 0.474, 0.7044, 0.6961], ["O", 0.3565, 0.8089, 0.7096], ["O", 0.8614, 0.1806, 0.6693], ["O", 0.5312, 0.0519, 0.6691], ["Zr", 0.3547, 0.025, 0.6925], ["O", 0.9952, 0.5174, 0.9615], ["Zr", 0.4052, 0.9002, 0.7525], ["Zr", 0.8966, 0.7868, 0.7], ["O", 0.0157, 0.6741, 0.8533], ["O", 0.0829, 0.062, 0.8542], ["Zr", 0.158, 0.451, 0.8195], ["O", 0.7238, 0.5303, 0.8438], ["O", 0.8264, 0.3324, 0.9108], ["O", 0.4927, 0.4151, 0.747], ["O", 0.5076, 0.9124, 0.7907], ["Be", 0.8389, 0.5007, 0.6726], ["Zr", 0.5116, 0.4707, 0.849], ["Zr", 0.6712, 0.1593, 0.9352], ["O", 0.0286, 0.5034, 0.7956], ["Be", 0.3614, 0.0339, 0.8106], ["O", 0.3708, 0.0809, 0.7771], ["Zr", 0.0011, 0.8511, 0.8674], ["Zr", 0.8863, 0.0285, 0.9277], ["O", 0.7181, 0.7427, 0.7166], ["O", 0.6224, 0.2925, 0.9586], ["O", 0.078, 0.5178, 0.7292], ["O", 0.5363, 0.0886, 0.7261], ["O", 0.7299, 0.0592, 0.9043], ["O", 0.5468, 0.9739, 0.9585]]}, "structure_after_r2scan": {"lattice_angstrom": [[9.567, 5.524, 0.0], [-9.567, 5.524, 0.0], [0.0, 0.0, 44.695]], "sites_fractional": [["Ga", 0.0004, 0.5028, 0.6266], ["Ga", 0.1667, 0.8349, 0.6284], ["Ga", 0.9949, 0.9955, 0.6285], ["Ga", 0.1656, 0.3306, 0.6312], ["Ga", 0.3265, 0.6628, 0.628], ["Ga", 0.3313, 0.1684, 0.6275], ["Ga", 0.4968, 0.501, 0.6307], ["Ga", 0.6594, 0.833, 0.6282], ["Ga", 0.5029, 0.004, 0.6277], ["Ga", 0.6675, 0.3317, 0.6275], ["Ga", 0.8285, 0.6636, 0.6258], ["Ga", 0.8368, 0.1694, 0.6275], ["N", 0.1652, 0.6694, 0.6129], ["N", 0.3339, 0.0021, 0.6138], ["N", 0.1613, 0.1635, 0.6142], ["N", 0.3295, 0.4964, 0.6144], ["N", 0.4926, 0.8328, 0.6134], ["N", 0.5012, 0.3361, 0.6147], ["N", 0.6619, 0.6664, 0.6141], ["N", 0.8301, 0.9985, 0.614], ["N", 0.6699, 0.1674, 0.6129], ["N", 0.8317, 0.4988, 0.6121], ["N", 0.9983, 0.8322, 0.6139], ["N", 0.0038, 0.3364, 0.6143], ["Ga", 0.167, 0.6675, 0.5696], ["Ga", 0.3336, 0.0002, 0.57], ["Ga", 0.1657, 0.1666, 0.5703], ["Ga", 0.3326, 0.4989, 0.5706], ["Ga", 0.4986, 0.8332, 0.5699], ["Ga", 0.5006, 0.3345, 0.5705], ["Ga", 0.6651, 0.6662, 0.5702], ["Ga", 0.8328, 0.9996, 0.5701], ["Ga", 0.6672, 0.1668, 0.5695], ["Ga", 0.8331, 0.4996, 0.5691], ["Ga", 0.0003, 0.8336, 0.5699], ["Ga", 0.0015, 0.334, 0.5702], ["N", 0.0, 0.5, 0.5553], ["N", 0.1667, 0.8333, 0.5553], ["N", 0.0, 0.0, 0.5553], ["N", 0.1667, 0.3333, 0.5553], ["N", 0.3333, 0.6667, 0.5553], ["N", 0.3333, 0.1667, 0.5553], ["N", 0.5, 0.5, 0.5553], ["N", 0.6667, 0.8333, 0.5553], ["N", 0.5, 0.0, 0.5553], ["N", 0.6667, 0.3333, 0.5553], ["N", 0.8333, 0.6667, 0.5553], ["N", 0.8333, 0.1667, 0.5553], ["Ga", 0.0, 0.5, 0.5115], ["Ga", 0.1667, 0.8333, 0.5115], ["Ga", 0.0, 0.0, 0.5115], ["Ga", 0.1667, 0.3333, 0.5115], ["Ga", 0.3333, 0.6667, 0.5115], ["Ga", 0.3333, 0.1667, 0.5115], ["Ga", 0.5, 0.5, 0.5115], ["Ga", 0.6667, 0.8333, 0.5115], ["Ga", 0.5, 0.0, 0.5115], ["Ga", 0.6667, 0.3333, 0.5115], ["Ga", 0.8333, 0.6667, 0.5115], ["Ga", 0.8333, 0.1667, 0.5115], ["N", 0.1667, 0.6667, 0.4972], ["N", 0.3333, 1.0, 0.4972], ["N", 0.1667, 0.1667, 0.4972], ["N", 0.3333, 0.5, 0.4972], ["N", 0.5, 0.8333, 0.4972], ["N", 0.5, 0.3333, 0.4972], ["N", 0.6667, 0.6667, 0.4972], ["N", 0.8333, 1.0, 0.4972], ["N", 0.6667, 0.1667, 0.4972], ["N", 0.8333, 0.5, 0.4972], ["N", 0.0, 0.8333, 0.4972], ["N", 1.0, 0.3333, 0.4972], ["Ga", 0.1667, 0.6667, 0.4534], ["Ga", 0.3333, 1.0, 0.4534], ["Ga", 0.1667, 0.1667, 0.4534], ["Ga", 0.3333, 0.5, 0.4534], ["Ga", 0.5, 0.8333, 0.4534], ["Ga", 0.5, 0.3333, 0.4534], ["Ga", 0.6667, 0.6667, 0.4534], ["Ga", 0.8333, 1.0, 0.4534], ["Ga", 0.6667, 0.1667, 0.4534], ["Ga", 0.8333, 0.5, 0.4534], ["Ga", 0.0, 0.8333, 0.4534], ["Ga", 1.0, 0.3333, 0.4534], ["N", 0.0, 0.5, 0.4391], ["N", 0.1667, 0.8333, 0.4391], ["N", 0.0, 0.0, 0.4391], ["N", 0.1667, 0.3333, 0.4391], ["N", 0.3333, 0.6667, 0.4391], ["N", 0.3333, 0.1667, 0.4391], ["N", 0.5, 0.5, 0.4391], ["N", 0.6667, 0.8333, 0.4391], ["N", 0.5, 0.0, 0.4391], ["N", 0.6667, 0.3333, 0.4391], ["N", 0.8333, 0.6667, 0.4391], ["N", 0.8333, 0.1667, 0.4391], ["Ga", 0.0, 0.5, 0.3953], ["Ga", 0.1667, 0.8333, 0.3953], ["Ga", 0.0, 0.0, 0.3953], ["Ga", 0.1667, 0.3333, 0.3953], ["Ga", 0.3333, 0.6667, 0.3953], ["Ga", 0.3333, 0.1667, 0.3953], ["Ga", 0.5, 0.5, 0.3953], ["Ga", 0.6667, 0.8333, 0.3953], ["Ga", 0.5, 0.0, 0.3953], ["Ga", 0.6667, 0.3333, 0.3953], ["Ga", 0.8333, 0.6667, 0.3953], ["Ga", 0.8333, 0.1667, 0.3953], ["N", 0.1667, 0.6667, 0.381], ["N", 0.3333, 1.0, 0.381], ["N", 0.1667, 0.1667, 0.381], ["N", 0.3333, 0.5, 0.381], ["N", 0.5, 0.8333, 0.381], ["N", 0.5, 0.3333, 0.381], ["N", 0.6667, 0.6667, 0.381], ["N", 0.8333, 1.0, 0.381], ["N", 0.6667, 0.1667, 0.381], ["N", 0.8333, 0.5, 0.381], ["N", 0.0, 0.8333, 0.381], ["N", 1.0, 0.3333, 0.381], ["H", 0.3333, 1.0, 0.3582], ["H", 0.1667, 0.1667, 0.3582], ["H", 0.3333, 0.5, 0.3582], ["H", 0.5, 0.8333, 0.3582], ["H", 0.6667, 0.6667, 0.3582], ["H", 0.6667, 0.1667, 0.3582], ["H", 0.8333, 0.5, 0.3582], ["H", 0.0, 0.8333, 0.3582], ["H", 1.0, 0.3333, 0.3582], ["Ga", 0.9991, 0.4988, 0.0013], ["Ga", 0.1638, 0.8267, 0.9991], ["Ga", 0.0039, 0.0037, 0.0017], ["Ga", 0.1673, 0.3405, 0.9985], ["Ga", 0.3416, 0.6705, 0.0035], ["Ga", 0.3335, 0.1656, 0.0003], ["Ga", 0.5035, 0.5001, 0.9987], ["Ga", 0.6752, 0.8369, 0.0], ["Ga", 0.5043, 0.9936, 0.9987], ["Ga", 0.6625, 0.3306, 0.9985], ["Ga", 0.8346, 0.666, 0.9973], ["Ga", 0.8374, 0.1681, 0.9991], ["N", 0.1694, 0.6659, 0.0145], ["N", 0.3347, 0.9954, 0.0124], ["N", 0.1702, 0.1735, 0.014], ["N", 0.3373, 0.4987, 0.0145], ["N", 0.5101, 0.8373, 0.0163], ["N", 0.4995, 0.3328, 0.0139], ["N", 0.6699, 0.6665, 0.013], ["N", 0.8378, 0.0039, 0.0147], ["N", 0.6681, 0.1662, 0.0129], ["N", 0.8293, 0.4984, 0.0135], ["N", 0.9998, 0.8321, 0.0139], ["N", 0.0004, 0.3334, 0.0145], ["Ga", 0.1669, 0.6669, 0.0583], ["Ga", 0.3338, 0.9989, 0.0572], ["Ga", 0.1674, 0.1685, 0.0578], ["Ga", 0.3339, 0.4987, 0.058], ["Ga", 0.5022, 0.8349, 0.0589], ["Ga", 0.5002, 0.3337, 0.0577], ["Ga", 0.6673, 0.6665, 0.0573], ["Ga", 0.8335, 0.0007, 0.0582], ["Ga", 0.6669, 0.1667, 0.0572], ["Ga", 0.8318, 0.4998, 0.0575], ["Ga", 0.9994, 0.8324, 0.0577], ["Ga", 0.0001, 0.3329, 0.058], ["N", 0.0, 0.5, 0.0724], ["N", 0.1667, 0.8333, 0.0724], ["N", 0.0, 0.0, 0.0724], ["N", 0.1667, 0.3333, 0.0724], ["N", 0.3333, 0.6667, 0.0724], ["N", 0.3333, 0.1667, 0.0724], ["N", 0.5, 0.5, 0.0724], ["N", 0.6667, 0.8333, 0.0724], ["N", 0.5, 0.0, 0.0724], ["N", 0.6667, 0.3333, 0.0724], ["N", 0.8333, 0.6667, 0.0724], ["N", 0.8333, 0.1667, 0.0724], ["Ga", 0.0, 0.5, 0.1162], ["Ga", 0.1667, 0.8333, 0.1162], ["Ga", 0.0, 0.0, 0.1162], ["Ga", 0.1667, 0.3333, 0.1162], ["Ga", 0.3333, 0.6667, 0.1162], ["Ga", 0.3333, 0.1667, 0.1162], ["Ga", 0.5, 0.5, 0.1162], ["Ga", 0.6667, 0.8333, 0.1162], ["Ga", 0.5, 0.0, 0.1162], ["Ga", 0.6667, 0.3333, 0.1162], ["Ga", 0.8333, 0.6667, 0.1162], ["Ga", 0.8333, 0.1667, 0.1162], ["N", 0.1667, 0.6667, 0.1305], ["N", 0.3333, 1.0, 0.1305], ["N", 0.1667, 0.1667, 0.1305], ["N", 0.3333, 0.5, 0.1305], ["N", 0.5, 0.8333, 0.1305], ["N", 0.5, 0.3333, 0.1305], ["N", 0.6667, 0.6667, 0.1305], ["N", 0.8333, 1.0, 0.1305], ["N", 0.6667, 0.1667, 0.1305], ["N", 0.8333, 0.5, 0.1305], ["N", 0.0, 0.8333, 0.1305], ["N", 1.0, 0.3333, 0.1305], ["Ga", 0.1667, 0.6667, 0.1743], ["Ga", 0.3333, 1.0, 0.1743], ["Ga", 0.1667, 0.1667, 0.1743], ["Ga", 0.3333, 0.5, 0.1743], ["Ga", 0.5, 0.8333, 0.1743], ["Ga", 0.5, 0.3333, 0.1743], ["Ga", 0.6667, 0.6667, 0.1743], ["Ga", 0.8333, 1.0, 0.1743], ["Ga", 0.6667, 0.1667, 0.1743], ["Ga", 0.8333, 0.5, 0.1743], ["Ga", 0.0, 0.8333, 0.1743], ["Ga", 1.0, 0.3333, 0.1743], ["N", 0.0, 0.5, 0.1886], ["N", 0.1667, 0.8333, 0.1886], ["N", 0.0, 0.0, 0.1886], ["N", 0.1667, 0.3333, 0.1886], ["N", 0.3333, 0.6667, 0.1886], ["N", 0.3333, 0.1667, 0.1886], ["N", 0.5, 0.5, 0.1886], ["N", 0.6667, 0.8333, 0.1886], ["N", 0.5, 0.0, 0.1886], ["N", 0.6667, 0.3333, 0.1886], ["N", 0.8333, 0.6667, 0.1886], ["N", 0.8333, 0.1667, 0.1886], ["Ga", 0.0, 0.5, 0.2324], ["Ga", 0.1667, 0.8333, 0.2324], ["Ga", 0.0, 0.0, 0.2324], ["Ga", 0.1667, 0.3333, 0.2324], ["Ga", 0.3333, 0.6667, 0.2324], ["Ga", 0.3333, 0.1667, 0.2324], ["Ga", 0.5, 0.5, 0.2324], ["Ga", 0.6667, 0.8333, 0.2324], ["Ga", 0.5, 0.0, 0.2324], ["Ga", 0.6667, 0.3333, 0.2324], ["Ga", 0.8333, 0.6667, 0.2324], ["Ga", 0.8333, 0.1667, 0.2324], ["N", 0.1667, 0.6667, 0.2468], ["N", 0.3333, 1.0, 0.2468], ["N", 0.1667, 0.1667, 0.2468], ["N", 0.3333, 0.5, 0.2468], ["N", 0.5, 0.8333, 0.2468], ["N", 0.5, 0.3333, 0.2468], ["N", 0.6667, 0.6667, 0.2468], ["N", 0.8333, 1.0, 0.2468], ["N", 0.6667, 0.1667, 0.2468], ["N", 0.8333, 0.5, 0.2468], ["N", 0.0, 0.8333, 0.2468], ["N", 1.0, 0.3333, 0.2468], ["H", 0.3333, 1.0, 0.2696], ["H", 0.1667, 0.1667, 0.2696], ["H", 0.3333, 0.5, 0.2696], ["H", 0.5, 0.8333, 0.2696], ["H", 0.6667, 0.6667, 0.2696], ["H", 0.6667, 0.1667, 0.2696], ["H", 0.8333, 0.5, 0.2696], ["H", 0.0, 0.8333, 0.2696], ["H", 1.0, 0.3333, 0.2696], ["O", 0.0065, 0.9579, 0.9083], ["Zr", 0.9846, 0.1301, 0.6977], ["Zr", 0.3711, 0.0382, 0.8708], ["Zr", 0.2013, 0.2357, 0.8757], ["Zr", 0.6518, 0.0834, 0.8107], ["O", 0.8212, 0.6354, 0.667], ["O", 0.2833, 0.4895, 0.788], ["O", 0.9938, 0.2343, 0.8328], ["O", 0.0898, 0.0638, 0.7884], ["O", 0.6791, 0.7253, 0.7767], ["O", 0.2099, 0.9288, 0.7281], ["Zr", 0.1828, 0.6833, 0.8798], ["O", 0.2271, 0.9215, 0.8293], ["O", 0.8409, 0.6591, 0.9547], ["Zr", 0.7452, 0.9014, 0.7484], ["Be", 0.9877, 0.6448, 0.9449], ["Zr", 0.7012, 0.6585, 0.9228], ["O", 0.4829, 0.0828, 0.8326], ["O", 0.7254, 0.4749, 0.7718], ["Zr", 0.754, 0.6246, 0.8023], ["O", 0.2766, 0.4032, 0.8495], ["O", 0.5183, 0.7201, 0.9182], ["O", 0.873, 0.8237, 0.8296], ["O", 0.2779, 0.1248, 0.9035], ["O", 0.614, 0.4616, 0.9022], ["Zr", 0.3417, 0.3483, 0.7022], ["O", 0.9582, 0.6658, 0.72], ["O", 0.548, 0.6617, 0.8608], ["O", 0.3393, 0.3755, 0.909], ["O", 0.1555, 0.2925, 0.6726], ["O", 0.2208, 0.5626, 0.9093], ["Zr", 0.9443, 0.0312, 0.8166], ["O", 0.614, 0.8216, 0.6676], ["Zr", 0.4634, 0.564, 0.7659], ["O", 0.6987, 0.8496, 0.9581], ["O", 0.1556, 0.2148, 0.7263], ["O", 0.7542, 0.3432, 0.7268], ["O", 0.1246, 0.8026, 0.9575], ["O", 0.3885, 0.2473, 0.858], ["O", 0.7554, 0.2904, 0.8511], ["Zr", 0.0216, 0.4155, 0.9252], ["O", 0.5101, 0.4944, 0.9559], ["Zr", 0.7037, 0.1823, 0.6968], ["Zr", 0.3525, 0.5335, 0.9353], ["Zr", 0.192, 0.0743, 0.7505], ["O", 0.3674, 0.529, 0.723], ["O", 0.2228, 0.6431, 0.8372], ["O", 0.0108, 0.2174, 0.9035], ["Zr", 0.9223, 0.5193, 0.7549], ["O", 0.0066, 0.5985, 0.9114], ["O", 0.5164, 0.1515, 0.9053], ["O", 0.5259, 0.5018, 0.8067], ["Zr", 0.8382, 0.4868, 0.8747], ["O", 0.232, 0.7634, 0.7722], ["O", 0.798, 0.0808, 0.7211], ["Zr", 0.4609, 0.2923, 0.9254], ["O", 0.4676, 0.4994, 0.6716], ["O", 0.1799, 0.8487, 0.67], ["O", 0.1779, 0.8704, 0.8907], ["O", 0.953, 0.692, 0.7849], ["Zr", 0.5901, 0.8413, 0.8773], ["O", 0.3775, 0.1931, 0.7222], ["Be", 0.5368, 0.8169, 0.949], ["Zr", 0.8595, 0.2132, 0.8696], ["O", 0.4, 0.6936, 0.965], ["O", 0.7992, 0.0229, 0.787], ["O", 0.6698, 0.2205, 0.7823], ["O", 0.9897, 0.5308, 0.6674], ["O", 0.4066, 0.8593, 0.8784], ["O", 0.2918, 0.6374, 0.669], ["O", 0.0149, 0.0174, 0.9606], ["Zr", 0.1416, 0.6596, 0.6981], ["O", 0.9654, 0.9703, 0.6709], ["O", 0.9544, 0.9583, 0.7306], ["O", 0.7152, 0.3474, 0.6682], ["O", 0.7334, 0.0123, 0.8474], ["O", 0.0132, 0.441, 0.8719], ["O", 0.8458, 0.1739, 0.9569], ["Zr", 0.1228, 0.7223, 0.8085], ["O", 0.531, 0.8001, 0.7411], ["O", 0.8412, 0.6754, 0.8923], ["O", 0.1693, 0.3969, 0.9583], ["O", 0.3309, 0.1709, 0.6686], ["Zr", 0.1559, 0.9797, 0.9353], ["O", 0.7615, 0.8487, 0.8999], ["Zr", 0.57, 0.2785, 0.7534], ["O", 0.3173, 0.1506, 0.959], ["Zr", 0.47, 0.705, 0.6964], ["O", 0.3498, 0.8083, 0.71], ["O", 0.855, 0.1782, 0.6691], ["O", 0.5248, 0.0515, 0.6687], ["Zr", 0.3481, 0.024, 0.6928], ["O", 0.9862, 0.5113, 0.961], ["Zr", 0.4052, 0.9003, 0.753], ["Zr", 0.889, 0.7852, 0.7007], ["O", 0.0067, 0.6695, 0.8527], ["O", 0.0686, 0.0523, 0.8551], ["Zr", 0.1476, 0.4455, 0.8199], ["O", 0.7139, 0.5169, 0.8429], ["O", 0.8173, 0.3241, 0.9092], ["O", 0.48, 0.409, 0.7481], ["O", 0.51, 0.919, 0.7907], ["Be", 0.8366, 0.5017, 0.6729], ["Zr", 0.5028, 0.4632, 0.8497], ["Zr", 0.661, 0.1544, 0.9343], ["O", 0.0227, 0.5008, 0.7949], ["Be", 0.3558, 0.0337, 0.8101], ["O", 0.3679, 0.0843, 0.7768], ["Zr", 0.9844, 0.8412, 0.8682], ["Zr", 0.8739, 0.018, 0.9281], ["O", 0.7089, 0.7422, 0.716], ["O", 0.6166, 0.2901, 0.9577], ["O", 0.0711, 0.516, 0.729], ["O", 0.5277, 0.0857, 0.7261], ["O", 0.7202, 0.0508, 0.9042], ["O", 0.5369, 0.9697, 0.9577]]}, "definitions": "The barrier for holes is the channel's valence edge less the insulator's, and that for electrons is the insulator's conduction edge less the channel's. By our own rule, the glass's valence edge passes over one filled level for every 20 anions, which in oxides usually puts it 0.2 to 0.7 eV under the highest, and with nitrogen can put it further. Its conduction edge passes over up to as many empty levels that are spread over fewer than ten atoms.", "run_times": ["r²SCAN and HSE06 on the channel's crystal (4 atoms): 11 s on 16 vCPUs (Intel Xeon).", "melt, quench and vibrations of the glass with PET-MAD, 6 runs (104 atoms): 882 to 2,017 s each on 4 vCPUs (AMD EPYC, Intel Xeon).", "r²SCAN relaxation of the glass in the DFT code, 6 runs (104 atoms): 118 to 495 s each on 16 vCPUs (AMD EPYC, Intel Xeon).", "levels of the glass in the DFT code, once with HSE06 and twice with dielectric-dependent PBE0, 6 runs (104 atoms): 211 to 685 s each on 16 vCPUs (AMD EPYC, Intel Xeon).", "melt and quench of the insulator on the channel with PET-MAD, 10 runs (284 atoms): 765 to 1,782 s each on 16 vCPUs (AMD EPYC, Intel Xeon).", "r²SCAN relaxation of the stack in the DFT code, 10 runs (374 atoms): 392 to 800 s each on 16 vCPUs (AMD EPYC, Intel Xeon)."]}